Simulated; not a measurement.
{"step": "cyclo[CCHCH(O)CH2CH2CH]* + O* → cyclo[CCCH2CH2CH(O)CH]* + OH*", "face": "Ru(0001)", "about": "Part of a network of reactions for the thermal atomic layer deposition of Ru on itself. The slab was cut from the crystal at rev-vdW-DF2's lattice (a = 2.711, c = 4.276 Å), and is 6.4 Å thick, with its lowest 50% of atoms held. In rev-vdW-DF2's tests of this slab with Cl, CO and an adatom, a finer k-mesh than the energies' moved an energy of adsorption by up to 0.01 eV (0.5%), a wider cell (where the site was the same) by 0.01 eV (0.6%), and more held layers by 0.07 eV (3.3%), where the percentages are of those energies' mean size.", "method": "Plane-wave PAW DFT in our DFT code. rev-vdW-DF2 made the structures and vibrations, from starts that learned potentials proposed, and r²SCAN+rVV10, optB88-vdW and RPBE are single points on those structures. optB88-vdW is close kin to rev-vdW-DF2, so their agreement shows little, and RPBE has no dispersion, so it binds large fragments too weakly. A star marks what is adsorbed. Each fragment is alone in its cell on a clean face, where a film that grows is crowded and rough. Energies are electronic, with no zero-point energy unless they say so. The slab is Ru64, with its lowest 32 atoms held, in a cell of 1.02 nm² by 25 Å, with a dipole correction. Its k-mesh is 2×2 shifted for structures and 3×3 shifted for energies, which are extrapolated from a Gaussian smearing of 0.2 eV. Each energy had a search for lower electronic states. rev-vdW-DF2's also tested for a magnet, and the other methods have spin only where it found one. Wavenumbers are with the slab held still, so by the reduced mass the stretch of a bond to one of its atoms is too low, by up to about half where that atom is much the lighter. Reactants and products are each at their lowest found, and apart, from runs that aren't among those timed here. Atoms count as bonded within 1.22 times the sum of their covalent radii plus 0.1 Å, and hollows of different stacking aren't told apart.", "search": "The learned potential PET-MAD began 18 scans and 40 guesses with the bonds half made, and refined the lowest, which it also tried at 24 other places. Another learned potential climbed from 32 copies of the lowest tops. DFT tried 2 of the lowest paths, and a lower one may exist. Moves between sites and conformers are taken to be faster than the step. One calculator jumped between all these structures, which is the likely cause of any warning on its trajectory's energy.", "known_errors": ["Against 15 barriers of small molecules on Ru, Rh, Ir and NiAl, derived from measurements (three are those of functionals that match molecular beams, one of them RPBE), the mean absolute error was 0.41 eV (46% of the mean size) in rev-vdW-DF2, 0.50 (55%) in r²SCAN+rVV10, 0.35 (39%) in optB88-vdW and 0.16 (18%) in RPBE. On average rev-vdW-DF2 put the 7 from the gas 0.56 eV (77%) too low, the 5 splittings on the surface 0.29 eV (31%) too low and the 3 recombinations 0.28 eV (22%) too high. In rev-vdW-DF2, 29 differences between them of over 0.2 eV (0.87 on average) were 58% off, and 86% had the right sign. So rev-vdW-DF2 missed our pass mark (0.2 eV and 25%, with differences under 50% off and 85% right in sign). RPBE met it. Trends between faces are barely tested. No measured case had a halogen, a precursor or a large ligand, or was on Mo or a silicide.", "A random 162 steps were searched again on PET-MAD alone, about three times as hard and from another seed. In rev-vdW-DF2 its top was over 0.1 eV lower (about 14% of a typical barrier) in 24, and that much higher in 11. Only 10 of the lower ones were converged saddles that lead to the products, and those were at most 0.5 eV lower.", "As a test of the program alone, VASP made r²SCAN+rVV10 single points on the same structures for 1099 steps of smaller fragments without spin. Its barriers differed from our DFT code's by a mean 0.004 eV (0.6% of their mean size), and by at most 0.03."], "outcome": "The top is a saddle that was converged on DFT's forces, with a negative curvature along its mode. DFT relaxations from its two sides gave the structures before and after it. Those could stop at 0.05 eV/Å, so either may be a shelf and no true minimum.", "top_above_the_reactants_eV": {"rev-vdW-DF2": 1.42, "r²SCAN+rVV10": 1.49, "optB88-vdW": 1.52, "RPBE": 1.53, "range": "0.11 eV, 7% of their mean size (0.10 eV without RPBE)"}, "reaction_energy_eV": {"rev-vdW-DF2": 0.53, "r²SCAN+rVV10": 0.51, "optB88-vdW": 0.65, "RPBE": 0.6, "range": "0.14 eV, 24% of their mean size (0.14 eV without RPBE)", "signs": "agree"}, "rates": {"about": "By transition-state theory, at kT/h over the highest in free energy of the top and the two sides, with no tunnelling, diffusion or count of equivalent paths. Where two fragments meet, a constant is per site, and is to be multiplied by both coverages. The adsorbate's atoms vibrate harmonically on a rigid slab, with imaginary modes and those under 50 cm⁻¹ raised to that, which understates the entropy of what is loosely bound.", "°C": [200, 300, 400], "forward": {"rev-vdW-DF2_zero_point_change_to_the_top_eV": -0.16, "rev-vdW-DF2_prefactor_over_the_top_at_300_°C_per_s": "7.7e+12", "log10_rate_constant_per_s": {"rev-vdW-DF2": [-0.7, 1.8, 3.5], "r²SCAN+rVV10": [-1.4, 1.1, 2.9], "optB88-vdW": [-1.7, 0.9, 2.8], "RPBE": [-1.8, 0.8, 2.7], "range": [1.1, 1.0, 0.8], "range_without_RPBE": [1.0, 0.9, 0.7]}}, "backward": {"rev-vdW-DF2_zero_point_change_to_the_top_eV": -0.11, "rev-vdW-DF2_prefactor_over_the_top_at_300_°C_per_s": "1.8e+12", "log10_rate_constant_per_s": {"rev-vdW-DF2": [3.9, 5.3, 6.3], "r²SCAN+rVV10": [2.9, 4.5, 5.7], "optB88-vdW": [4.1, 5.5, 6.5], "RPBE": [3.5, 5.0, 6.0], "range": [1.2, 1.0, 0.8], "range_without_RPBE": [1.2, 1.0, 0.8]}}}, "in_rev-vdW-DF2": {"apart": {"cyclo[CCHCH(O)CH2CH2CH]*": "O to 2 Ru; C to 1 Ru (×2); C to 3 Ru", "O*": "O to 3 Ru", "OH*": "O to 3 Ru", "cyclo[CCCH2CH2CH(O)CH]*": "O to 2 Ru; C to 1 Ru; C to 3 Ru (×2)"}, "along_the_path": {"before": {"eV_against_the_top_on_the_structures_mesh": -1.15, "parting_C7–H8_Å": 1.11, "forming_H8–O15_Å": 2.27, "bonded": "O to 2 Ru; C to 1 Ru (×2); C to 2 Ru; O to 3 Ru"}, "top": {"eV_against_the_top_on_the_structures_mesh": 0.0, "parting_C7–H8_Å": 1.55, "forming_H8–O15_Å": 1.27, "bonded": "O to 2 Ru; C to 1 Ru; C to 2 Ru (×2); H to 1 Ru; O to 3 Ru"}, "after": {"eV_against_the_top_on_the_structures_mesh": -0.77, "parting_C7–H8_Å": 3.03, "forming_H8–O15_Å": 0.97, "bonded": "O to 2 Ru; C to 1 Ru; C to 2 Ru (×2); O to 3 Ru"}}, "at_the_top": {"bonds_to_the_slab_Å": {"O1–Ru(s)": [2.08, 2.17], "C4–Ru(s)": [2.23], "C6–Ru(s)": [2.0, 2.29], "C7–Ru(s)": [2.2, 2.21], "H8–Ru(s)": [1.88], "O15–Ru(s)": [2.06, 2.13, 2.14]}, "own_bonds_Å": {"O1–C2": 1.46, "C2–C4": 1.52, "C4–C6": 1.47, "C6–C7": 1.43, "C7–C9": 1.52, "C2–C12": 1.54, "C9–C12": 1.55}, "bader_charge_e": -1.69, "bader_charges_e": {"O1": -0.97, "C2": 0.44, "C4": -0.14, "C6": -0.28, "C7": -0.36, "C9": 0.05, "C12": 0.04, "O15": -0.94}, "work_function_eV": {"clean": 5.3, "with_it": 4.41}, "d_band_centre_of_the_bonded_atoms_when_clean_eV": -1.46, "largest_move_of_a_slab_atom_Å": 0.15, "wavenumbers_cm-1": "1558i 122 165 173 222 239 286 291 317 334 350 429 454 474 542 609 652 759 772 798 847 873 892 920 943 989 1030 1055 1141 1149 1201 1238 1255 1276 1296 1308 1411 1424 1464 2899 2935 2946 2957 2987 3002", "structure_Å": "O1 0.00 0.00 1.64; C2 -0.93 -0.29 2.73; H3 -0.60 -1.23 3.20; C4 -2.33 -0.41 2.14; H5 -3.05 -0.98 2.73; C6 -2.75 0.90 1.64; C7 -2.03 2.11 1.84; H8 -3.03 3.30 1.83; C9 -1.11 2.25 3.05; H10 -1.55 2.95 3.78; H11 -0.16 2.71 2.73; C12 -0.86 0.88 3.72; H13 -1.61 0.70 4.50; H14 0.13 0.89 4.22; O15 -3.87 4.15 1.41; Ru(s) 0.28 -1.28 0.02; Ru(s) -1.05 1.13 0.12; Ru(s) -2.47 -1.27 0.09; Ru(s) -3.89 1.00 -0.01; Ru(s) -2.38 3.38 0.07; Ru(s) -5.23 3.40 0.05; Ru(s) -3.81 5.81 0.07"}}, "run_times": ["a search for a fragment's poses with the learned potential PET-MAD (78 atoms): 341 s on 16 vCPUs (AMD EPYC).", "a search for a step's saddles with the learned potential PET-MAD (79 atoms): 340 s on 16 vCPUs (AMD EPYC).", "rev-vdW-DF2 search for a saddle and its ends in our DFT code, with the learned potential PET-MAD choosing the steps (79 atoms): 458 s on 16 vCPUs (AMD EPYC).", "rev-vdW-DF2 relaxation of a slab in our DFT code (64 atoms): 29 s on 16 vCPUs (AMD EPYC).", "rev-vdW-DF2 single point on a slab in our DFT code, with a search for lower electronic states, 3 runs (64 to 79 atoms): 18 to 319 s each on 16 vCPUs (AMD EPYC).", "r²SCAN+rVV10 single point on a slab in our DFT code, with a search for lower electronic states, 2 runs (64 to 79 atoms): 115 to 141 s each on 16 vCPUs (AMD EPYC).", "optB88-vdW single point on a slab in our DFT code, with a search for lower electronic states, 2 runs (64 to 79 atoms): 35 to 49 s each on 16 vCPUs (AMD EPYC).", "RPBE single point on a slab in our DFT code, with a search for lower electronic states, 2 runs (64 to 79 atoms): 31 to 40 s each on 16 vCPUs (AMD EPYC).", "searches for saddles and their ends with a learned potential, and not DFT (79 atoms): 11 s on one shared H100.", "rev-vdW-DF2 force constants of an adsorbate by finite differences in our DFT code, 3 runs (79 atoms): 427 to 529 s each on 16 vCPUs (AMD EPYC)."]}